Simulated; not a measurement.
{"formula": "Ca4MgSe5", "space_group": "R-3m", "property": "surface energy and band edges", "of": {"face": "(1 0 -1 7)", "termination": "half a plane of Se, with Ca at 0.30 Å, Se at 0.60 Å, Ca at 0.90 Å, Se at 1.19 Å and Mg at 1.60 Å beneath it as cut"}, "method": {"name": "r²SCAN+rVV10 on a slab, with HSE06 for the band edges that are marked so", "program": "dft", "known_error": "In our tests on ten faces, ionisation energies were on average 0.4 eV off in HSE06 and 0.8 in r²SCAN, and up to 1.1 and 1.7 too low (MgO), and seven faces' affinities 0.3 and 0.4 eV off on average, and up to 0.9 and 1.2; the surface energy is untested."}, "notes": ["The cut leaves half of one plane on each side, and a face that ends in a whole plane can have very different values.", "The cut breaks 11.7 Ca–Se (2.93 to 2.95 Å) and 2.6 Mg–Se (2.80 Å) bonds per nm², for the two new faces together.", "The slab is bare and stoichiometric. A learned potential (PET-OMat) chose its cut and starting positions, from which r²SCAN+rVV10 relaxed it, with its middle held. A reconstruction may have been missed.", "The remaining notes are on the crystal's structure and ground state.", "The gap in r²SCAN+rVV10 is typically 20 to 30% too narrow, by our tests."], "structure": {"cell": {"a": 4.114, "c": 50.422}, "sites": [["Ca", "6c", 0, 0, 0.2009], ["Ca", "6c", 0, 0, 0.3974], ["Mg", "3a", 0, 0, 0], ["Se", "3b", 0, 0, 0.5], ["Se", "6c", 0, 0, 0.0983], ["Se", "6c", 0, 0, 0.3038]], "relaxed_in": "r²SCAN+rVV10", "starting_structure": "a calculated one from the Alexandria database", "slab": {"atoms": 120, "thickness_A": 19.2, "surface_cell": {"a": 8.23, "b": 18.86, "gamma": 96.3}}}, "values": {"surface_energy_J_per_m2": 0.71, "ionisation_energy_eV": 5.18, "electron_affinity_eV": 2.69, "ionisation_energy_hse06_eV": 5.43, "electron_affinity_hse06_eV": 2.43, "gap_at_face_eV": 2.49, "tensile_surface_stress_averaged_over_directions_N_per_m": 0.7, "outer_atoms_move_out_from_slab_middle_A": {"Se": 0.25}}, "ground_state": {"method": "r²SCAN+rVV10", "program": "dft", "energy_above_hull_meV_per_atom": 14, "magnetic_order": "none"}, "notes_on_the_results": {"notes": ["Another cut of this face gives 0.66 J/m²."]}, "run_times": {"this_property": ["The learned potential PET-OMat, first guess at the structure, which DFT may not use (10 atoms): 9 s on 4 vCPUs (AMD EPYC).", "The learned potential PET-OMat, screening and relaxations of candidate slabs, 3 runs (at most 128 atoms): from 54 s (1 face) to 2.7 min (14 faces) on 16 vCPUs (AMD EPYC), summing to 5.2 min.", "r²SCAN+rVV10 relaxation in a fixed cell, 8 runs (cell with vacuum): from 22 s (40 atoms, 4 k-points, 4 steps) to 2.4 min (120 atoms, 2 k-points, 5 steps) on 16 vCPUs (Intel Xeon), summing to 8.9 min.", "r²SCAN+rVV10 single point, 11 runs: from 8 s (40 atoms, 5 k-points, cell with vacuum) to 4.5 min (120 atoms, 6 k-points, cell with vacuum) on 16 vCPUs, summing to 13 min.", "r²SCAN+rVV10 single point, 4 runs: from 21 s (10 atoms, 45 k-points) to 40 s (40 atoms, 3 k-points, cell with vacuum) on 4 vCPUs (Intel Xeon), summing to 2.0 min.", "r²SCAN+rVV10 single point with band energies, 4 runs (cell with vacuum): from 90 s (50 atoms, 10 k-points, bands at 21 k-points) to 9.6 min (120 atoms, 6 k-points, bands at 11 k-points) on 16 vCPUs, summing to 17 min.", "r²SCAN+rVV10 single point with band energies, 2 runs (10 atoms, bands at 1 k-point): 5 s (49 k-points) and 7 s (25 k-points) on 4 vCPUs (Intel Xeon).", "HSE06 single point with band energies (10 atoms, 49 k-points, bands at 1 k-point): 18 s on 16 vCPUs (Intel Xeon).", "HSE06 single point, 4 runs (cell with vacuum): from 68 s (30 atoms, 3 k-points) to 7.0 min (80 atoms, 2 k-points) on 16 vCPUs (Intel Xeon), summing to 16 min.", "Together these used 16 vCPU-hours.", "These runs were for 4 cuts of its faces together."]}}